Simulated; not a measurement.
{"formula": "Cu5AuZn4", "space_group": "P4/mmm", "property": "optical response and colour of a metal", "method": {"name": "r²SCAN", "program": "dft", "known_error": "In our tests on 21 metals, its reflectance near 633 nm missed the measured one by 4 percentage points in the median, but by 19 to 28 in copper, TiN and AuAl₂, and in an earlier test by 38 in VN."}, "notes": ["The spectrum is that of independent particles, without local fields or spin–orbit coupling. The free electrons' damping isn't calculated, but taken as 0.1 eV. The transitions between bands are smeared by 0.1 eV, and their lifetimes, which would smooth peaks and dips, are left out.", "A reflectance is a flat surface's at normal incidence, and the colour is that of its mirror reflection in daylight. They and ε are means over polarisations. The film is free-standing and has that mean ε, and the sunlight is AM1.5G. The sphere is far smaller than the wavelength, and a value for a range is a mean over photon energy. The dip is the lowest clear local minimum from 390 to 750 nm, and its place is only rough.", "r²SCAN puts the filled d bands of Cu too high, so any transitions from them begin too low, in a true metal by some tenths of an eV.", "The lowest plasmon is taken as the first energy at which ε₁ rises through zero with an ε₂ under 2, or under 5 if that zero is sharp. The strongest peak of energy loss can lie far higher. Over 8 eV ε₁ often grazes zero, so the plasmon can be many eV wide, and another zero could have counted. Its energy hasn't been tested against measurement."], "values": {"unscreened_plasma_energy_of_free_electrons_eV": 8.56, "least_unscreened_plasma_energy_over_polarisations_eV": 7.94, "polarisation_of_plasmon_and_onset": "across c", "lowest_plasmon_eV": 12.67, "interband_onset_eV": null, "reflectance_percent": {"450 nm": 44, "550 nm": 79, "633 nm": 91, "650 nm": 92}, "permittivity_at_633_nm": {"ε1": -17, "ε2": 3.6}, "dip_in_reflectance": {"wavelength_nm": 430, "reflectance_percent": 42}, "interband_ε2": {"0.5 eV": 66, "0.75 eV": 22, "1 eV": 17, "1.25 eV": 12, "1.5 eV": 7.7, "2 eV": 2.5, "3 eV": 8.4, "5 eV": 5.5}, "plasmonic_quality_−ε1/ε2_at_633_nm": 4.7, "colour_CIELAB": {"L*": 91, "a*": 1, "b*": 28, "C*": 28}, "sunlight_absorbed_by_an_opaque_piece_percent": 18, "daylight_through_a_10_nm_film_percent": 53, "width_of_hyperbolic_range_eV": 0.0, "absorption_of_a_small_sphere_in_water_um2_per_um3": {"400 to 700 nm": 28, "700 to 1350 nm": 1.0}, "mean_interband_ε2_from_800_to_2500_nm": 21}, "structure": {"cell": {"a": 2.964, "c": 14.626}, "sites": [["Cu", "1a", 0, 0, 0], ["Cu", "2g", 0, 0, 0.1945], ["Cu", "2g", 0, 0, 0.3858], ["Au", "1d", 0.5, 0.5, 0.5], ["Zn", "2h", 0.5, 0.5, 0.0971], ["Zn", "2h", 0.5, 0.5, 0.2914]], "relaxed_in": "r²SCAN", "starting_structure": "a calculated one from the Alexandria database"}, "ground_state": {"method": "r²SCAN", "program": "dft", "energy_above_hull_meV_per_atom": 25, "magnetic_order": "none"}, "notes_on_the_results": {"notes": ["The free electrons' plasma energy is 8.56 eV (8.9 across c and 7.9 along c). The plasmon is given for light polarised across c, where the crystal conducts best. With the transitions between bands, the lowest plasmon lies at 12.67 eV, where that polarisation's ε₁ rises through zero and ε₂, with the free electrons' part, is 1.5.", "Up to 8 eV, the mean ε₂ of the transitions between bands has a local peak of 9.8 at 3.4 eV. For light polarised across c, the ε₂ of the transitions between bands is already over 1 at 0.3 eV, the lowest energy that is looked at, so no onset is given. A clear window, in which it stays under 1 just above the plasmon, is looked for only where the plasmon lies under 5 eV.", "At 633 nm, depending on the polarisation, it reflects 90% across c and 92% along c, a contrast of 2 points.", "Between 0.5 and 5 eV, a small sphere of it in water absorbs with its most prominent peak at 2.61 eV, where its cross-section for each volume is 56 μm² per μm³ and ε is −3.9 + 2.9i for the polarisation that absorbs most. By 5 eV that cross-section has risen further, to 96. The sphere's plasmon needs ε₁ near −3.5 and a small ε₂.", "From 2.86 eV to 3.35 eV, ε₁ is negative for one polarisation and positive for another. But to count as hyperbolic it has to be larger in size than ε₂ in both, and no such range is 0.05 eV wide. Within that stretch it comes nearest at 3.00 eV, where ε is −2.2 + 9.4i across c and 1.0 + 7.1i along c."]}, "run_times": {"this_property": ["r²SCAN single point with independent-particle optics (10 atoms, 484 k-points, 242-point k-mesh for the optics, 125 bands, k·p interpolation between the k-points): 1.8 min on 4 vCPUs (AMD EPYC)."]}}